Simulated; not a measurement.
{"formula": "SrPa2Se6", "space_group": "P-31m", "property": "orbital make-up of the electronic states", "method": {"name": "r²SCAN+rVV10, with Löwdin's projections of the states", "program": "our DFT code", "known_error": "In our tests on 61 crystals, our DFT code and VASP agreed within 0.05 eV on a centre and 1 point on a share nine times in ten, but another choice of orbitals often changes a share by 10 to 60% of itself, and typically moves a centre by 0.1 eV, or by 0.3 for an early metal's d and 0.7 for a metal's p."}, "notes": ["Our DFT code projects the states on free atoms' orbitals, made orthogonal by Löwdin's method, and our own script averages over energy, so counts and shares are approximate.", "A shell's centre is the mean energy of the middle 80% of its filled states, over all its element's atoms, and its marks are the means around their 10% and 90% points. Its count includes its share of the bonds, so a formally empty shell has one too.", "Energies are from the valence-band top, and states are counted down to −12 eV, or −17 for Pa 6d and Se 4p. A shell may have gaps between its marks, so its centre is a mean and needn't be a level. Weight in a distant band can pull a mark far out, and the centre too.", "In reality the 5f states of Pa are much changed by spin–orbit coupling and by correlation, which are left out, so their figures are only a rough guide.", "The shares of the highest filled and the lowest empty state are means over any states that are degenerate with them. Those within 0.3 eV can differ, since a flatter band nearby can outweigh that state.", "The rest of the states lies in shells that aren't named, such as most elements' outer s, or in no orbital, as between the atoms. Most metals' empty p shells aren't projected on, so their neighbours' counts and shares take in part of that weight.", "The empty d shell of Sr is projected on for the shares, and not for the counts.", "The d shells of Sr and Pa are wide enough to take in part of the neighbours' states, so their weight in the filled states can be too high.", "These states are calculated without spin–orbit coupling, which would split Se 4p.", "The remaining notes are on the crystal's structure and ground state.", "Few compounds of Pa have been made, so a missing competing phase is likelier than usual.", "The gap in r²SCAN+rVV10 is typically 20 to 30% too narrow, by our tests.", "With spin–orbit coupling a gap in r²SCAN+rVV10 is usually too narrow, so it needn't be nearer the real one than the gap without."], "values": {"filled_shells": {"Pa 6d": {"electrons_per_atom": 2.7, "centre_eV": null, "lower_mark_eV": null, "upper_mark_eV": -1.1}, "Pa 5f": {"electrons_per_atom": 1.7, "centre_eV": -0.89, "lower_mark_eV": -2.6, "upper_mark_eV": -0.3}, "Se 4p": {"electrons_per_atom": 4.5, "centre_eV": -1.49, "lower_mark_eV": -2.8, "upper_mark_eV": -0.4}}, "shares_within_0.3_eV_of_the_valence_band_top_percent": {"Se 4p": 78, "Pa 5f": 16, "Pa 6d": 3, "Sr 4d": 1, "the rest": 2}, "shares_within_0.3_eV_of_the_conduction_band_bottom_percent": {"Pa 5f": 94, "Pa 6d": 2, "Se 4p": 2, "the rest": 1}, "shares_of_the_highest_filled_state_percent": {"Se 4p": 77, "Pa 5f": 22, "Pa 6d": 1, "the rest": 1}, "shares_of_the_lowest_empty_state_percent": {"Pa 5f": 99}}, "structure": {"cell": {"a": 7.214, "c": 6.399}, "sites": [["Sr", "1a", 0, 0, 0], ["Pa", "2d", "1/3", "2/3", 0.5], ["Se", "6k", 0.3681, 0, 0.258]], "relaxed_in": "r²SCAN+rVV10", "starting_structure": "a calculated one from the Alexandria database"}, "ground_state": {"method": "r²SCAN+rVV10", "program": "our DFT code", "energy_above_hull_meV_per_atom": 25, "magnetic_order": "none"}, "notes_on_the_results": {"notes": ["Part of Pa 6d lies far down, among the s bands, which pull its lower mark down to −11.6 eV, and can pull its centre too, which comes out at −3.41 eV, so neither is given as a value."]}, "run_times": {"this_property": ["Our DFT code, r²SCAN+rVV10 single point with density of states, 2 runs (9 atoms, 4×4×4 k-mesh, 9×9×9 k-mesh for the density of states): 14 to 17 s each on 16 vCPUs (AMD EPYC).", "Of these, the runs added for the analysis of the shells (methods run: r²SCAN+rVV10) used 4.5 vCPU-minutes.", "Of these, the runs added for the analysis of the band edges (methods run: r²SCAN+rVV10) used 3.7 vCPU-minutes.", "A calculation may also rest on runs that weren't added for it."]}}